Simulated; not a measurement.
{"formula": "NaLi2USe4", "space_group": "I4/mmm", "property": "magnetic ground state among collinear orders", "method": {"name": "r²SCAN", "program": "dft", "known_error": "On compounds of Ce, Yb and the actinides in our tests, it told rightly whether a magnet has a net moment or is an antiferromagnet in 29 of 41, and gave moments to 30 of 43 that have no magnetic order. Its competing phases and elements may have used any of our builds. Put on one zero, their energies agreed within 0.13 meV per atom in nine of ten, but about one magnetic run in fifty ended in another state."}, "notes": ["The moments are spins alone, and a site's is that within a sphere whose radius is about 0.4 of its atom's shortest bond.", "A label such as Se2 counts that element's sites, in the structure's order.", "The values with spin–orbit coupling rest on a further run, with no atom moved and the spins started along c. All the others leave it out. A small change in an actinide's spin doesn't show that the coupling matters little.", "A partly filled 5f shell has several states in r²SCAN, and a calculation can end in one that is up to 0.1 eV per atom above the lowest, with another gap and another ranking of the magnetic orders.", "The moments on uranium are the spins alone, without the orbital moment, which opposes the spin and is usually as large or larger. The real moments on uranium, and their order, may be quite different, or they may vanish.", "r²SCAN puts the filled 5f levels of uranium too high and the empty ones too low, so the real gap may be much wider than r²SCAN's.", "With spin–orbit coupling a gap in r²SCAN is usually too narrow, so it needn't be nearer the real one than the gap without."], "caution": "Some of these results are doubtful; see the notes after them.", "values": {"magnetic_order": "antiferromagnetic", "kind_of_order_is_decided_in_this_method": true, "net_moment_μB_per_formula_unit": 0.0, "site_moments_μB": {"U": [1.33, -1.33], "Se2": [0.08, -0.08]}, "with_spin_orbit": {"sizes_of_spin_moments_μB": {"U": 1.21}}, "without_it_on_the_same_k_points": {"sizes_of_spin_moments_μB": {"U": 1.33}}, "list_of_orders": [{"order": "the ground state's order (spins opposed in all of the U–U pairs at 5.67 Å and half at 6.94 Å)", "energy_meV_per_magnetic_atom": -14.8}, {"order": "spins opposed in half of the U–U pairs at 5.67 Å and half at 6.94 Å", "energy_meV_per_magnetic_atom": -7.8}, {"order": "spins opposed in none of the U–U pairs at 5.67 Å and all at 6.94 Å", "energy_meV_per_magnetic_atom": -0.4}, {"order": "parallel spins", "energy_meV_per_magnetic_atom": 0}]}, "structure": {"cell": {"a": 5.675, "c": 11.314}, "sites": [["Na", "2a", 0, 0, 0], ["Li", "4d", 0, 0.5, 0.25], ["U", "2b", 0, 0, 0.5], ["Se", "4c", 0, 0.5, 0], ["Se", "4e", 0, 0, 0.2669]], "relaxed_in": "r²SCAN", "starting_structure": "a calculated one from the Alexandria database"}, "ground_state": {"method": "r²SCAN", "program": "dft", "energy_above_hull_meV_per_atom": 37}, "notes_on_the_results": {"notes": ["By their coarse meshes of k-points, the list's energies can be several meV off.", "Spins are opposed in all of the U–U pairs at 5.67 Å and in half at 6.94 Å. The spins form alternating (110) layers, 4.0 Å apart. The pairs that Se bridges at over 140° are U–Se–U at 5.67 Å (180°), all opposed.", "This is the lowest state found from five collinear starts. The list's distances and energies, per U, are from rougher runs with fewer k-points, on the structure relaxed from parallel spins. With the full k-points, and relaxed only where that promised a gain, this state lies 14.8 meV per U below parallel spins. Relaxing this order promised next to no gain, so its structure is the one to which the parallel start relaxed. The list leaves out the state without moments, which lies at +749."]}}